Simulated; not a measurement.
{"formula": "ScPdPt2", "space_group": "P4/mmm", "property": "orbital make-up of the electronic states", "method": {"name": "r²SCAN, with Löwdin's projections of the states", "program": "our DFT code", "known_error": "In our tests on 61 crystals, our DFT code and VASP agreed within 0.05 eV on a centre and 1 point on a share nine times in ten, but another choice of orbitals often changes a share by 10 to 60% of itself, and typically moves a centre by 0.1 eV, or by 0.3 for an early metal's d and 0.7 for a metal's p."}, "notes": ["Our DFT code projects the states on free atoms' orbitals, made orthogonal by Löwdin's method, and our own script averages over energy, so counts and shares are approximate.", "A shell's centre is the mean energy of the middle 80% of its filled states, over all its element's atoms, and its marks are the means around their 10% and 90% points. Its count includes its share of the bonds, so a formally empty shell has one too.", "Energies are from the Fermi level, and states are counted down to −12 eV, or −17 for Sc 3d. A shell may have gaps between its marks, so its centre is a mean and needn't be a level. Weight in a distant band can pull a mark far out, and the centre too.", "Densities of states are of both spins, and are converged to about 5%, except beside narrow peaks and in dips. Those at the Fermi level are averaged over about 0.1 eV, so beside a steep edge they take in its tail.", "The rest of the states lies in shells that aren't named, such as most elements' outer s, or in no orbital, as between the atoms. Most metals' empty p shells aren't projected on, so their neighbours' counts and shares take in part of that weight.", "The d shell of Sc is wide enough to take in part of the neighbours' states, so its weight in the filled states and at the Fermi level can be too high.", "These states are calculated without spin–orbit coupling, which would split Pt 5d."], "values": {"filled_shells": {"Sc 3d": {"electrons_per_atom": 1.8, "centre_eV": -2.89, "lower_mark_eV": -5.3, "upper_mark_eV": -0.5}, "Pd 4d": {"electrons_per_atom": 9.3, "centre_eV": -2.99, "lower_mark_eV": -5.0, "upper_mark_eV": -1.1}, "Pt 5d": {"electrons_per_atom": 9.0, "centre_eV": -3.15, "lower_mark_eV": -5.1, "upper_mark_eV": -1.0}}, "states_at_the_fermi_level_per_eV_per_atom": 0.77, "mean_states_per_eV_per_atom_in_ranges_from_the_fermi_level": {"−1.5 to 0 eV": 0.87, "−0.3 to 0 eV": 0.97, "0 to 0.3 eV": 0.5, "0 to 1.5 eV": 0.17}, "shares_at_the_fermi_level_percent": {"Pt 5d": 48, "Pd 4d": 25, "Sc 3d": 11, "the rest": 16}, "states_at_the_fermi_level_per_eV_per_atom_of_its_element": {"Sc 3d": 0.34, "Pd 4d": 0.77, "Pt 5d": 0.74}}, "structure": {"cell": {"a": 3.967, "c": 3.996}, "sites": [["Sc", "1a", 0, 0, 0], ["Pd", "1c", 0.5, 0.5, 0], ["Pt", "2e", 0, 0.5, 0.5]], "relaxed_in": "r²SCAN", "starting_structure": "a calculated one from the Alexandria database"}, "ground_state": {"method": "r²SCAN", "program": "our DFT code", "energy_above_hull_meV_per_atom": 0, "magnetic_order": "none"}, "notes_on_the_results": {"notes": ["Within 1.5 eV of the Fermi level the density of states, per eV and atom and averaged over about 0.1 eV, is highest (1.18) at the lower end of that range. Within 1.5 eV of the Fermi level it is lowest (0.046) at +0.90 eV."]}, "run_times": {"this_property": ["Our DFT code, r²SCAN single point with density of states (4 atoms, 9×9×9 k-mesh, 17×17×17 k-mesh for the density of states): 22 s on 4 vCPUs (AMD EPYC)."]}}